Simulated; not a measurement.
{"formula": "Ca4Ta2O9", "space_group": "P2_1/c", "property": "point defect", "of": {"defect": "interstitial Ca"}, "method": {"name": "HSE06 supercell at one k-point, with the atoms held where r²SCAN left them after a search in PBEsol, and corrected for its size", "program": "VASP 6.6.1, with our DFT code for the band gap and the permittivities, and pydefect 0.10.1 for the correction"}, "notes": ["Charges from +2 to 0 were calculated, in a supercell of 120 atoms whose images lie 11.0 Å apart. There, at one mean-value k-point, away from Γ, VASP relaxed seven defect structures with PBEsol, and then, with r²SCAN, the best at each charge that the defect held. A relaxation stops, often at its first step in the second functional, once it is predicted to gain under 4 meV more in the first or 8 meV in the second, and that gain is counted. One that runs out of steps may have up to 50 meV left. The size correction (after Kumagai and Oba) uses a static permittivity of 19 to 36 by axis.", "Only its likeliest places were calculated, so a lower one may have been missed. Only the nearest neighbours are listed, so longer bonds may be left out.", "In such a compound of Ta, HSE06's gap may be too wide as well as too narrow, and the levels' depths err with it.", "The remaining notes are on the crystal's structure and ground state.", "In a wide-gap oxide of Ti, V, Nb, Ta, Mo or W, the gap in r²SCAN is typically 0 to 15% below the measured edge of absorption, by our tests."], "caution": "Some of these results are doubtful; see the notes after them.", "structure": {"cell": {"a": 9.807, "b": 5.519, "c": 17.046, "beta": 124.04}, "sites": [["Ca", "2a", 0, 0, 0], ["Ca", "2d", 0.5, 0, 0.5], ["Ca", "4e", 0.0463, 0.0196, 0.395], ["Ca", "4e", 0.2855, 0.5033, 0.7709], ["Ca", "4e", 0.3773, 0.0183, 0.0715], ["Ta", "4e", 0.174, 0.5079, 0.3358], ["Ta", "4e", 0.3322, 0.5105, 0.1641], ["O", "4e", 0.0458, 0.699, 0.7498], ["O", "4e", 0.1226, 0.6154, 0.4238], ["O", "4e", 0.172, 0.1702, 0.5533], ["O", "4e", 0.1979, 0.7039, 0.6293], ["O", "4e", 0.2236, 0.0923, 0.735], ["O", "4e", 0.2638, 0.2103, 0.4038], ["O", "4e", 0.378, 0.6783, 0.3987], ["O", "4e", 0.4434, 0.6183, 0.1069], ["O", "4e", 0.48, 0.2089, 0.2176]], "relaxed_in": "r²SCAN", "starting_structure": "a calculated one from the Materials Project"}, "values": {"host_band_gap_eV": 5.58, "stable_charges": null, "transition_levels": [{"charges": "+2/+1", "above_valence_band_eV": null, "below_conduction_band_eV": null}, {"charges": "+1/0", "above_valence_band_eV": null, "below_conduction_band_eV": null}]}, "ground_state": {"method": "r²SCAN", "program": "our DFT code", "energy_above_hull_meV_per_atom": 0, "magnetic_order": "none"}, "notes_on_the_results": {"notes": ["VASP then ran HSE06 on two of the defect's structures and on the perfect cell, with the atoms held. Those are the states that were stable in r²SCAN or might become so, and the hybrid hasn't tested any other charge. The valence-band top is the perfect cell's highest level, moved by r²SCAN's step from its k-point to the true top, and the gap of 5.6 eV is HSE06's by our DFT code. These values leave out spin–orbit coupling, which narrows the ground state's gap by 0.05 eV.", "As the Fermi level rises through the gap, the defect's charge seems to go from +2 to +1, then 0. (+2/+1) isn't settled: at a charge of +1, the study in r²SCAN, with self-interaction taken out, traps its electron, and the hybrid binds it less than that study does, and by under 0.6 eV if at all, on a structure from that study. (+1/0) isn't settled: at a charge of +1, the study in r²SCAN, with self-interaction taken out, traps its electron, and the hybrid binds it less than that study does, and by under 0.6 eV if at all, on a structure from that study. It isn't known whether the defect can turn negative.", "Counting from the valence-band top, the study from r²SCAN's energies, in the same gap, has (+2/+1) at 4.68 eV; (+1/0) not settled. That study's energy at a charge of +1 isn't plain r²SCAN's, whose self-interaction tends to spread a carrier. The trapped electron's energy is taken from its orbital, as calculated in the same structure without that carrier.", "At a charge of +2, it has 5 O at 2.13 to 2.35 Å and 1 Ca at 2.52 Å, and one Ca atom has moved 0.9 Å away from it.", "With self-interaction taken out, the study in r²SCAN traps an electron 0.90 eV from the conduction-band bottom, at a charge of +1. Methods can differ by half an eV or more on such a carrier, even on one structure.", "These further numbers aren't settled. A state at a charge of +1 isn't counted, since a carrier is bound less than in r²SCAN with its self-interaction taken out. If it is counted, then by HSE06's own states, at +2 and +1, (+2/+1) lies 0.52 eV below the conduction-band bottom."], "on_the_method": {"known_error": "This sort of defect wasn't checked systematically, but donors' levels deeper than 0.1 eV were 0.3 eV from measured ones on average, and anion vacancies' 0.5 eV."}}, "run_times": {"this_property": ["Our DFT code, r²SCAN single point (60 atoms, 16 k-points): 13 s on 16 vCPUs (AMD EPYC).", "Our DFT code, HSE06 single point with band energies (60 atoms, 8 k-points, bands at 3 k-points): 5.3 min on 32 vCPUs (AMD EPYC).", "Our DFT code, r²SCAN single point with band energies (60 atoms, 30 k-points, bands at 4 k-points): 22 s on 16 vCPUs (AMD EPYC).", "Our DFT code, r²SCAN DFPT Γ-point phonons, permittivity and Born charges with their ground state (60 atoms, 16 k-points, further k-points of its own for the field's response): 6.3 min on 16 vCPUs (AMD EPYC).", "pydefect, finite-size charge corrections, 15 runs: 2 to 8 s each on 4 vCPUs (AMD EPYC), summing to 49 s.", "Its runs, timed or not, include those on the perfect crystal, and the semilocal search for the defect's structures."]}}